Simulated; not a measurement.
{"formula": "RhPTe", "space_group": "P2_13", "property": "orbital make-up of the electronic states", "method": {"name": "r²SCAN, with Löwdin's projections of the states", "program": "our DFT code", "known_error": "In our tests on 61 crystals, our DFT code and VASP agreed within 0.05 eV on a centre and 1 point on a share nine times in ten, but another choice of orbitals often changes a share by 10 to 60% of itself, and typically moves a centre by 0.1 eV, or by 0.3 for an early metal's d and 0.7 for a metal's p."}, "notes": ["Our DFT code projects the states on free atoms' orbitals, made orthogonal by Löwdin's method, and our own script averages over energy, so counts and shares are approximate.", "A shell's centre is the mean energy of the middle 80% of its filled states, over all its element's atoms, and its marks are the means around their 10% and 90% points. Its count includes its share of the bonds, so a formally empty shell has one too.", "Energies are from the valence-band top, and states are counted down to −12 eV, or −17 for P 3p, Te 5s and Te 5p. A shell may have gaps between its marks, so its centre is a mean and needn't be a level. Weight in a distant band can pull a mark far out, and the centre too.", "The shares of the highest filled and the lowest empty state are means over any states that are degenerate with them. Those within 0.3 eV can differ, since a flatter band nearby can outweigh that state.", "The rest of the states lies in shells that aren't named, such as most elements' outer s, or in no orbital, as between the atoms. Most metals' empty p shells aren't projected on, so their neighbours' counts and shares take in part of that weight.", "These states are calculated without spin–orbit coupling, which would split Te 5p."], "caution": "The crystal's structure or ground state is in some doubt; see the notes after the results.", "values": {"filled_shells": {"Rh 4d": {"electrons_per_atom": 8.2, "centre_eV": -2.88, "lower_mark_eV": -5.3, "upper_mark_eV": -1.4}, "P 3p": {"electrons_per_atom": 3.5, "centre_eV": -3.52, "lower_mark_eV": -6.9, "upper_mark_eV": -0.8}, "Te 5s": {"electrons_per_atom": 1.8, "centre_eV": -11.87, "lower_mark_eV": -13.5, "upper_mark_eV": -6.6}, "Te 5p": {"electrons_per_atom": 3.9, "centre_eV": -3.83, "lower_mark_eV": -7.2, "upper_mark_eV": -0.9}}, "shares_within_0.3_eV_of_the_valence_band_top_percent": {"Te 5p": 40, "P 3p": 36, "Rh 4d": 17, "Te 5s": 1, "the rest": 7}, "shares_within_0.3_eV_of_the_conduction_band_bottom_percent": {"Rh 4d": 46, "Te 5p": 19, "P 3p": 16, "Te 5s": 5, "the rest": 13}, "shares_of_the_highest_filled_state_percent": {"Te 5p": 44, "P 3p": 38, "Rh 4d": 12, "the rest": 6}, "shares_of_the_lowest_empty_state_percent": {"Rh 4d": 45, "Te 5p": 20, "P 3p": 17, "Te 5s": 4, "the rest": 14}}, "structure": {"cell": {"a": 6.065}, "sites": [["Rh", "4a", 0.0192, 0.0192, 0.0192], ["P", "4a", 0.6185, 0.6185, 0.6185], ["Te", "4a", 0.3796, 0.3796, 0.3796]], "relaxed_in": "r²SCAN", "starting_structure": "a calculated one from the Alexandria database"}, "ground_state": {"method": "r²SCAN", "program": "our DFT code", "energy_above_hull_meV_per_atom": 27, "magnetic_order": "none"}, "notes_on_the_results": {"notes": ["The remaining notes are on the crystal's structure and ground state.", "The crystal lies 27 meV per atom above another structure of this formula, one from Alexandria in space group Pbca.", "Without spin–orbit coupling, a narrow gap in r²SCAN of a compound of Sb, Te, Hg or Tl can be too wide as well as too narrow."]}, "run_times": {"this_property": ["Our DFT code, r²SCAN single point with density of states (12 atoms, 5×5×5 k-mesh, 9×9×9 k-mesh for the density of states): 14 s on 16 vCPUs (AMD EPYC)."]}}